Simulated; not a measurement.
{"material": "amorphous SiO₂/largely crystalline HfO₂ with an oxide layer of 75% Ba and 25% Gd", "family": "dipole layers between amorphous silica and largely crystalline hafnia", "design": {"dopant": "Gd", "codopant": "Ba", "share": 75}, "added_cations_1e14_per_cm2": {"Ba": 5.44, "Gd": 1.81}, "method": "Learned potentials made this structure. NEP89 quenched the two films, and PET-MAD relaxed them, and then, with every mass set to 25 u, melted the middle of the stack at 5000 K, held it at 3200 K for 4.5 ps, cooled it to 1400 K in 9 ps and then to 100 K, and relaxed it. r²SCAN in VASP at 420 eV (PAW, Γ point, dipole correction) then relaxed it for up to 12 steps, towards 0.12 eV/Å. Atoms tagged 0 stayed where the potentials put them, and those tagged 2 moved as one body. A threshold shift is the vacuum step of a blank, which is the same stack with a layer of HfO₂, less this stack's. The learned potential is poor for open 4f shells, so it melted Y in place of Gd, and only the DFT relaxation tells the two apart. There Gd is trivalent, with its 4f electrons held in the core, so their levels are left out of the gap. Our DFT code has no PAW file of Eu, Gd or Yb with 4f in the core, so VASP calculated these cells. The undoped ones are our DFT code's.", "check_against_measurements": "This method missed its check: for six elements, differences between mean shifts were 0.32 V off, where 0.25 was allowed and predicting no change gives 0.44. That supports a large change's direction, and not its size. The other quantities are unchecked. No measured shift was compared for Ba. Measured with Gd alone, in other stacks: about −0.35 V from a cap of unknown dose, though +0.11 V without the gate's silicon overlayer (Caraveo-Frescas et al., Applied Physics Letters, 2012).", "limits": "There is no silicon channel, gate metal or fixed charge, and the layer was put at the interface by hand. The potentials have no explicit long-range electrostatics. PET-MAD's energies favour large dipoles more than r²SCAN's do, so it probably exaggerates differences between layers. The slab's free faces can set its gap. The melt's height is fixed by an assumed volume for each oxide, which the added thickness mostly repeats.", "note": "This is one small glass. Its step scatters from glass to glass by 0.6 to 1.2 V, depending on the layer, so only the mean of many is a prediction. A state's shares are of its weight inside VASP's PAW spheres, and another division would give other shares.", "zero_of_the_shifts": "The blank only adds HfO₂ to HfO₂, which should shift nothing, yet its vacuum step lies 0.26 ± 0.05 V from that of the stack with no layer, for an unknown cause. So the zero of these shifts is unsure by about that much, and those from the blank were mostly more negative than the measured ones.", "threshold_shift_of_all_cells_V": {"mean": -1.005, "standard_error": 0.079, "cells": 126, "mean_from_the_stack_with_no_layer": -0.74}, "r2SCAN": {"vacuum_step_hafnia_less_silica_eV": -0.684, "slab_gap_eV": 4.066, "highest_filled_state_shares": {"Si": 0.0, "O": 0.81, "Hf": 0.01, "Ba": 0.03, "Gd": 0.15}, "lowest_empty_state_shares": {"Si": 0.0, "O": 0.15, "Hf": 0.85, "Ba": 0.0, "Gd": 0.0}, "threshold_shift_V": -0.844, "largest_force_left_eV_per_angstrom": 0.278, "dopants": {"Ba": {"effective_coordination_number": 5.33, "oxygen_bond_angstrom": 2.694, "share_of_its_oxygens_on_Si": 0.52, "share_of_its_oxygens_on_Hf": 0.43}, "Gd": {"effective_coordination_number": 5.1, "oxygen_bond_angstrom": 2.243, "share_of_its_oxygens_on_Si": 0.0, "share_of_its_oxygens_on_Hf": 0.91}}, "Si_O_Si_bridges": 45, "oxygens_on_one_Si": 6, "O_O_bonds": 0}, "structure_from_the_learned_potentials": {"cell_angstrom": [10.5, 10.5, 30.0], "elements": "Si O O O O O O O O O Si O Si O O Si Si Si O O O O Si O O O O O Si O O Si O O O Si Si O O O O O O O O Si O Si O O Si Si Si O Si Si Si Si O O Si O O Si O O O Si O O Si O O O Hf Hf Hf O O Hf Hf O O O O Hf O O O Hf O O Hf O O O Hf O O Hf Hf Hf O Hf O O O O Hf O Hf O O O Hf Hf O O O O Hf O Hf O Hf O O O O Hf O O O O O O O Hf O O O O Hf Hf Ba Ba Gd O Ba O O O Ba O O O Ba O Gd O Ba", "tags": "10111111100010110000100100100100111111000100100010111111100011001100011121121111111122221112121212122121122122222111212221212212122211211121122211111111111111111", "positions_angstrom": [[6.139, 4.597, 12.175], [1.604, 3.578, 8.842], [9.003, 1.244, 10.222], [0.997, 2.933, 11.353], [7.65, 5.278, 12.163], [7.918, 9.542, 9.908], [7.113, 0.142, 12.171], [5.275, 5.396, 11.058], [5.385, 9.23, 10.843], [5.848, 6.997, 9.205], [1.526, 3.075, 7.309], [8.261, 9.441, 5.578], [6.235, 0.721, 13.456], [1.726, 1.472, 7.244], [9.689, 6.909, 12.1], [0.135, 8.111, 11.624], [8.939, 3.014, 6.224], [4.393, 4.19, 7.251], [9.164, 0.213, 7.701], [5.529, 4.785, 6.193], [4.584, 1.142, 10.332], [5.599, 0.946, 6.406], [9.341, 0.075, 6.083], [9.957, 9.553, 12.044], [7.541, 5.536, 7.762], [2.897, 3.779, 6.645], [4.811, 1.483, 12.862], [0.413, 10.182, 5.821], [8.28, 0.438, 9.021], [1.596, 7.783, 12.232], [4.138, 5.215, 8.484], [7.196, 8.347, 6.21], [1.946, 5.292, 11.153], [7.271, 7.933, 11.965], [0.816, 0.373, 10.326], [0.86, 2.515, 12.94], [1.426, 9.531, 9.657], [6.129, 3.113, 11.47], [1.435, 9.415, 8.061], [3.192, 10.084, 6.173], [8.231, 4.339, 5.521], [9.554, 2.206, 16.561], [5.116, 2.912, 7.947], [6.744, 0.899, 8.736], [8.361, 6.629, 9.944], [7.1, 5.345, 6.203], [7.702, 2.66, 7.248], [7.386, 6.855, 8.706], [2.897, 9.587, 10.369], [7.171, 6.848, 5.522], [2.023, 3.797, 10.48], [4.645, 6.11, 9.765], [10.03, 0.577, 11.313], [5.623, 9.927, 14.232], [4.373, 10.112, 9.967], [8.203, 6.654, 11.546], [6.967, 9.357, 11.214], [1.708, 10.411, 6.805], [7.702, 8.119, 7.74], [9.097, 1.572, 5.432], [4.73, 2.295, 11.417], [3.649, 6.69, 13.088], [4.488, 10.1, 8.402], [6.295, 1.896, 7.545], [0.482, 8.272, 10.045], [10.051, 1.478, 12.652], [5.653, 8.899, 6.228], [4.717, 10.113, 6.793], [10.487, 3.394, 6.735], [3.5, 3.265, 10.994], [2.733, 6.611, 11.794], [3.481, 7.045, 10.369], [4.54, 5.92, 24.568], [3.444, 5.82, 20.53], [4.799, 5.876, 18.881], [5.979, 9.423, 23.041], [10.152, 5.747, 19.191], [3.52, 2.134, 20.139], [9.401, 9.601, 17.237], [7.364, 0.513, 20.475], [2.247, 7.634, 20.438], [5.944, 0.578, 18.98], [6.521, 2.457, 20.786], [6.165, 5.953, 20.862], [2.098, 5.922, 24.516], [0.729, 2.422, 23.036], [9.791, 9.421, 24.567], [4.864, 0.672, 22.75], [3.748, 4.12, 18.706], [5.114, 2.613, 18.859], [6.205, 7.646, 18.82], [10.113, 7.672, 22.753], [4.912, 9.234, 19.013], [4.865, 7.671, 22.754], [6.163, 9.332, 20.897], [10.114, 4.172, 22.752], [10.054, 9.518, 19.158], [2.098, 2.422, 24.509], [8.298, 7.304, 15.367], [8.645, 4.17, 24.144], [5.982, 2.421, 23.046], [7.467, 4.362, 20.46], [9.791, 5.921, 24.567], [7.564, 7.626, 20.372], [3.639, 7.594, 18.965], [4.864, 4.17, 22.753], [2.14, 0.669, 22.554], [10.088, 5.76, 17.152], [0.73, 5.922, 23.041], [2.099, 9.425, 24.514], [3.392, 4.169, 24.142], [7.35, 2.424, 24.523], [7.392, 4.167, 22.56], [1.05, 0.486, 18.772], [2.401, 4.054, 20.323], [9.708, 7.644, 16.61], [7.392, 0.677, 22.56], [1.017, 2.414, 20.908], [7.391, 7.671, 22.56], [4.54, 9.421, 24.565], [3.392, 0.67, 24.139], [9.011, 4.003, 19.271], [5.979, 5.92, 23.043], [5.094, 2.283, 16.973], [3.394, 7.67, 24.143], [7.349, 9.425, 24.514], [9.042, 7.58, 18.8], [2.142, 4.173, 22.555], [0.909, 9.381, 20.911], [8.644, 7.671, 24.143], [9.793, 2.42, 24.564], [10.113, 0.671, 22.749], [5.68, 4.635, 13.697], [1.11, 4.264, 18.866], [4.54, 2.419, 24.568], [3.424, 9.6, 20.336], [8.65, 9.344, 20.626], [2.138, 0.671, 20.452], [7.35, 5.922, 24.516], [8.884, 0.916, 19.298], [8.709, 5.984, 20.719], [2.142, 7.671, 22.559], [0.729, 9.422, 23.04], [8.645, 0.671, 24.144], [3.861, 3.693, 15.299], [6.979, 0.462, 16.552], [10.306, 2.418, 18.508], [1.074, 7.809, 18.731], [5.853, 7.229, 14.731], [6.28, 4.324, 18.812], [0.491, 3.66, 13.961], [4.253, 9.344, 17.136], [10.408, 0.391, 15.182], [7.138, 1.66, 14.356], [1.981, 1.516, 13.566], [0.935, 6.009, 20.862], [3.177, 9.762, 13.315], [0.942, 8.288, 15.754], [2.696, 7.794, 17.008], [4.255, 6.153, 16.87], [8.879, 4.222, 15.147]]}, "structure_after_r2SCAN": {"cell_angstrom": [10.5, 10.5, 30.0], "elements": "Si O O O O O O O O O Si O Si O O Si Si Si O O O O Si O O O O O Si O O Si O O O Si Si O O O O O O O O Si O Si O O Si Si Si O Si Si Si Si O O Si O O Si O O O Si O O Si O O O Hf Hf Hf O O Hf Hf O O O O Hf O O O Hf O O Hf O O O Hf O O Hf Hf Hf O Hf O O O O Hf O Hf O O O Hf Hf O O O O Hf O Hf O Hf O O O O Hf O O O O O O O Hf O O O O Hf Hf Ba Ba Gd O Ba O O O Ba O O O Ba O Gd O Ba", "tags": "10111111100010110000100100100100111111000100100010111111100011001100011121121111111122221112121212122121122122222111212221212212122211211121122211111111111111111", "positions_angstrom": [[6.135, 4.505, 12.076], [1.604, 3.578, 8.842], [8.959, 1.292, 10.206], [0.911, 2.874, 11.328], [7.654, 5.172, 12.016], [7.942, 9.535, 9.896], [7.097, 0.123, 12.112], [5.283, 5.363, 11.016], [5.35, 9.286, 10.801], [5.848, 6.997, 9.205], [1.526, 3.075, 7.309], [8.261, 9.441, 5.578], [6.115, 0.689, 13.314], [1.726, 1.472, 7.244], [9.643, 6.931, 12.115], [0.104, 8.122, 11.646], [8.939, 3.014, 6.224], [4.393, 4.19, 7.251], [9.164, 0.213, 7.701], [5.529, 4.785, 6.193], [4.382, 1.202, 10.202], [5.599, 0.946, 6.406], [9.341, 0.075, 6.083], [9.942, 9.582, 12.067], [7.541, 5.536, 7.762], [2.897, 3.779, 6.645], [4.674, 1.383, 12.726], [0.413, 10.182, 5.821], [8.28, 0.438, 9.021], [1.58, 7.796, 12.232], [4.138, 5.215, 8.484], [7.196, 8.347, 6.21], [1.729, 5.304, 11.026], [7.208, 7.893, 11.886], [0.735, 0.366, 10.284], [0.758, 2.453, 12.92], [1.376, 9.517, 9.658], [6.053, 3.029, 11.348], [1.435, 9.415, 8.061], [3.192, 10.084, 6.173], [8.231, 4.339, 5.521], [9.045, 1.664, 16.125], [5.116, 2.912, 7.947], [6.744, 0.899, 8.736], [8.377, 6.631, 9.928], [7.1, 5.345, 6.203], [7.702, 2.66, 7.248], [7.386, 6.855, 8.706], [2.839, 9.547, 10.354], [7.171, 6.848, 5.522], [1.917, 3.78, 10.474], [4.636, 6.109, 9.765], [9.97, 0.597, 11.29], [5.582, 9.873, 14.115], [4.285, 10.13, 9.959], [8.173, 6.622, 11.535], [6.932, 9.331, 11.161], [1.708, 10.411, 6.805], [7.702, 8.119, 7.74], [9.097, 1.572, 5.432], [4.612, 2.282, 11.339], [3.344, 6.26, 13.156], [4.488, 10.1, 8.402], [6.295, 1.896, 7.545], [0.423, 8.266, 10.057], [9.891, 1.513, 12.632], [5.653, 8.899, 6.228], [4.717, 10.113, 6.793], [10.487, 3.394, 6.735], [3.398, 3.334, 11.073], [2.58, 6.51, 11.783], [3.462, 6.983, 10.447], [3.649, 5.338, 24.037], [2.553, 5.273, 20.077], [3.98, 5.292, 18.478], [5.088, 8.841, 22.511], [9.301, 5.197, 18.745], [2.643, 1.528, 19.602], [8.648, 9.057, 16.742], [6.465, -0.082, 19.966], [1.392, 7.074, 19.913], [5.084, -0.022, 18.446], [5.637, 1.868, 20.263], [5.284, 5.372, 20.323], [1.208, 5.34, 23.986], [-0.162, 1.84, 22.506], [8.9, 8.839, 24.037], [3.973, 0.09, 22.22], [2.934, 3.568, 18.303], [4.245, 2.031, 18.343], [5.385, 7.11, 18.265], [9.222, 7.09, 22.223], [4.054, 8.657, 18.419], [3.974, 7.089, 22.224], [5.269, 8.74, 20.36], [9.224, 3.59, 22.221], [9.208, 8.948, 18.695], [1.208, 1.84, 23.979], [7.742, 6.644, 14.879], [7.754, 3.588, 23.614], [5.091, 1.839, 22.516], [6.607, 3.775, 19.94], [8.9, 5.339, 24.037], [6.703, 7.071, 19.857], [2.824, 6.999, 18.468], [3.974, 3.588, 22.223], [1.249, 0.087, 22.024], [9.435, 5.252, 16.735], [-0.161, 5.34, 22.511], [1.208, 8.843, 23.984], [2.502, 3.587, 23.612], [6.459, 1.842, 23.993], [6.502, 3.585, 22.03], [0.212, -0.122, 18.29], [1.592, 3.472, 19.871], [9.03, 7.113, 16.162], [6.501, 0.095, 22.03], [0.17, 1.825, 20.402], [6.5, 7.089, 22.029], [3.649, 8.839, 24.035], [2.502, 0.088, 23.609], [8.161, 3.449, 18.774], [5.088, 5.338, 22.513], [4.242, 1.715, 16.485], [2.503, 7.088, 23.613], [6.458, 8.843, 23.984], [8.21, 7.031, 18.328], [1.252, 3.591, 22.025], [0.044, 8.809, 20.409], [7.753, 7.089, 23.613], [8.902, 1.838, 24.034], [9.222, 0.089, 22.219], [5.666, 4.493, 13.584], [0.295, 3.758, 18.47], [3.649, 1.837, 24.038], [2.571, 9.031, 19.748], [7.761, 8.781, 20.125], [1.299, 0.069, 19.955], [6.459, 5.34, 23.986], [8.007, 0.349, 18.802], [7.802, 5.416, 20.209], [1.251, 7.089, 22.029], [-0.162, 8.84, 22.509], [7.754, 0.089, 23.614], [3.427, 3.461, 14.758], [6.69, 0.401, 16.332], [9.574, 1.877, 18.144], [0.241, 7.278, 18.229], [5.347, 6.876, 14.76], [5.449, 3.722, 18.295], [0.536, 3.639, 13.929], [3.372, 8.695, 16.507], [10.114, -0.142, 14.908], [6.911, 1.722, 14.192], [1.827, 1.369, 13.477], [0.033, 5.513, 20.379], [3.111, 9.752, 13.756], [0.2, 7.745, 15.268], [1.9, 7.021, 16.448], [3.596, 5.522, 16.466], [8.482, 3.796, 14.685]]}, "run_times": ["melt and quench of 2 cells with the learned potential PET-MAD, 64 runs (161 atoms): 1,948 to 7,378 s each on 4 vCPUs (AMD EPYC, Intel Xeon).", "r²SCAN relaxation in VASP, 126 runs (161 atoms): 1,208 to 7,001 s each on 16 vCPUs (AMD EPYC, Intel Xeon).", "HSE06 single point in VASP, 4 runs (161 atoms): 1,937 to 2,268 s each on 16 vCPUs (AMD EPYC)."]}